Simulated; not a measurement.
{"material": "amorphous As₄₃Sb₁₉Se₃₈", "family": "selector and phase-change alloys", "design": {"base": "As", "second": "Se", "second_percent": 38, "third": "Sb", "third_percent": 19, "fourth": null, "fourth_percent": 0}, "nominal_atomic_percent": {"As": 43.0, "Sb": 19.0, "Se": 38.0}, "method": "One cell of this glass, which learned potentials quenched from the melt and DFT then relaxed. One cell's values scatter about the glass's. The melts were cooled under a load, which was chosen to bring six trial glasses near their measured densities. So fast a quench leaves more disorder than a real glass has, and the composition may really crystallise or unmix. VASP then calculated the cells in r²SCAN+rVV10 at one k-point, without spin. A cell counts as relaxed if no force is over 0.15 eV/Å. A learned potential proposes how the ions follow a strain or a field, and directions in which it slides are pinned. That can leave one cell's modulus a fifth too high. The moduli are Voigt's averages, an upper bound. Neighbours are counted within 0.4 Å of the sum of their covalent radii but not across four-membered rings, and their means are over the atoms. The mean bond length averages each kind of bond's median. The formation energy is from the elements' crystals and molecules, whose runs had their own cutoff and k-meshes, with no correction. The electrons' responses are plain r²SCAN's. The spectrum is of independent electrons on a finer mesh, with the empty bands raised by HSE06's shift. Tauc's line is fitted where α is 100,000 to 400,000 per cm. The index is at 1550 nm, from that spectrum alone. The index leaves out the defects' absorption, below the Tauc gap or under 0.25 eV in r²SCAN. A nearly gapless cell's index can be a fifth from the others'.", "check_against_measurements": {"summary": "Against measurements on chalcogenide films and glasses, this method's mean error, and its root-mean-square error in a change, were: density 3% low and 4% (32 cases, and 1 with no value); Young's modulus 14% low and 20% (32 cases); index 7% high and 11% (18 cases); dielectric constant κ 4% high and 24% (8 cases, and 2 with no value); Tauc gap 22% low and 29% (27 cases). Over amorphous materials of all sorts, they were 1% high and 2% for 50 bond lengths, and 1% high and 13% for 53 coordination numbers. Between like materials the Tauc gap did no better than predicting no change. There were too few cases to judge dielectric constant κ. No formation energy or thermal conductivity was compared.", "properties": {"density": {"bar": "met", "least_change_taken_as_resolved": "10%"}, "Young's modulus": {"bar": "missed, with an error in a change of 20%, against a bar of 13% and 44% for predicting no change", "least_change_taken_as_resolved": "22%"}, "refractive index": {"bar": "missed, with an error in a change of 11%, against a bar of 3.5% and 22% for predicting no change", "least_change_taken_as_resolved": "13%"}, "mean bond length": {"bar": "missed, with an error in a change of 2.7% among films, against a bar of 2% and 22% for predicting no change", "least_change_taken_as_resolved": "4%"}, "mean coordination number": {"bar": "missed, with an error in a change of 13% (15% among films), against a bar of 10% and 69% for predicting no change", "least_change_taken_as_resolved": "17%"}}, "failed": {"Tauc gap, between like materials": "an error in a change of 29%, against a bar of 9% and 24% for predicting no change"}}, "atoms_in_the_cell": {"As": 43, "Sb": 19, "Se": 38}, "density_g_per_cm3": 4.847, "mean_coordination": 2.7, "mean_bond_length_angstrom": 2.553, "formation_energy_ev_per_atom": -0.022, "static_dielectric_constant": 16.849, "refractive_index": 3.366, "tauc_gap_ev": 1.17, "electronic_dielectric_constant": 10.189, "hse06_gap_between_levels_at_gamma_ev": 1.351, "failures": ["It gave no elastic constants. They came out unstable, which this method's noise can cause."], "structure_from_the_learned_potential": {"cubic_cell_side_angstrom": 14.178, "positions_angstrom": {"As": [[14.159, 8.087, 2.563], [1.819, 7.747, 4.205], [2.98, 0.049, 6.592], [12.167, 7.474, 3.967], [6.748, 8.072, 11.978], [2.11, 4.676, 1.775], [12.049, 11.457, 4.382], [9.254, 6.707, 2.057], [2.396, 8.545, 9.845], [7.981, 1.972, 0.127], [10.025, 6.706, 13.852], [3.569, 9.751, 11.605], [12.614, 9.316, 5.525], [7.469, 6.163, 8.704], [6.71, 0.661, 6.44], [6.136, 9.594, 13.883], [1.709, 2.174, 6.578], [1.082, 7.117, 11.387], [6.688, 0.253, 4.013], [5.281, 8.118, 6.286], [0.381, 4.319, 9.441], [3.431, 6.718, 7.226], [4.374, 4.509, 6.751], [1.939, 5.253, 4.169], [10.403, 8.81, 2.76], [1.664, 11.337, 12.064], [9.119, 8.529, 12.489], [10.192, 11.534, 7.154], [2.435, 5.143, 10.629], [9.367, 3.881, 1.065], [11.839, 3.978, 1.094], [8.514, 10.03, 0.138], [12.484, 3.659, 6.303], [0.252, 5.051, 7.105], [10.442, 9.092, 6.658], [8.903, 9.336, 4.666], [0.992, 2.024, 8.906], [1.605, 12.841, 8.082], [12.929, 0.973, 8.787], [12.198, 1.687, 0.467], [11.744, 3.146, 8.613], [4.061, 6.704, 9.561], [9.605, 11.694, 4.749]], "Sb": [[6.633, 6.031, 13.682], [11.859, 0.111, 2.621], [1.994, 13.794, 4.184], [12.098, 11.108, 0.836], [12.811, 9.311, 11.688], [5.823, 0.968, 11.779], [7.064, 2.906, 3.803], [8.603, 12.104, 12.618], [12.499, 4.841, 12.827], [11.411, 6.379, 9.505], [1.721, 10.319, 6.973], [2.613, 7.968, 13.47], [5.377, 13.081, 0.951], [9.148, 2.421, 8.516], [10.87, 0.92, 12.361], [4.097, 10.791, 3.329], [7.253, 13.105, 9.44], [2.482, 0.762, 11.042], [0.648, 1.448, 0.07]], "Se": [[9.581, 2.747, 3.162], [0.19, 10.886, 10.209], [3.664, 8.242, 2.748], [1.002, 2.603, 2.391], [7.294, 3.018, 12.253], [10.063, 12.823, 1.482], [4.291, 4.868, 4.363], [13.128, 0.436, 11.152], [8.33, 10.92, 10.262], [6.768, 4.873, 6.778], [4.137, 5.693, 13.298], [13.279, 7.019, 7.804], [9.628, 5.837, 7.624], [5.847, 11.797, 12.745], [3.351, 12.757, 9.756], [11.083, 8.943, 9.554], [13.867, 13.028, 1.528], [3.886, 0.944, 13.485], [6.959, 12.511, 6.946], [6.942, 7.33, 1.818], [11.972, 7.989, 0.016], [9.644, 0.043, 9.525], [6.54, 11.15, 2.472], [4.333, 10.286, 6.859], [6.838, 8.411, 8.12], [12.363, 12.435, 6.553], [1.225, 11.307, 4.546], [6.172, 3.0, 1.351], [10.611, 3.394, 11.69], [4.383, 0.486, 3.29], [4.396, 2.227, 10.012], [9.018, 1.377, 6.129], [13.718, 1.682, 5.613], [0.662, 3.633, 12.799], [0.374, 6.199, 1.057], [11.521, 11.555, 12.494], [0.485, 10.033, 13.796], [3.14, 11.801, 1.082]]}}, "structure_relaxed_by_dft": {"cubic_cell_side_angstrom": 14.3, "positions_angstrom": {"As": [[14.18, 8.226, 2.629], [1.716, 7.878, 4.31], [3.054, 0.128, 6.742], [12.16, 7.594, 3.987], [6.852, 8.131, 12.021], [2.071, 4.868, 1.841], [12.1, 11.668, 4.401], [9.217, 6.889, 2.121], [2.368, 8.489, 9.965], [8.056, 1.916, 0.125], [10.119, 6.778, 14.082], [3.563, 9.724, 11.727], [12.641, 9.46, 5.513], [7.497, 6.144, 8.739], [6.808, 0.593, 6.501], [6.306, 9.587, 14.069], [1.764, 2.271, 6.739], [1.097, 7.05, 11.568], [6.679, 0.065, 4.08], [5.26, 8.122, 6.392], [0.346, 4.409, 9.619], [3.444, 6.667, 7.353], [4.49, 4.512, 6.752], [1.898, 5.379, 4.259], [10.441, 8.97, 2.758], [1.664, 11.33, 12.199], [9.26, 8.472, 12.494], [10.267, 11.617, 7.189], [2.462, 5.124, 10.765], [9.379, 3.87, 1.058], [11.88, 3.947, 1.171], [8.733, 10.047, 0.003], [12.661, 3.702, 6.374], [0.284, 5.1, 7.26], [10.474, 9.181, 6.601], [8.956, 9.586, 4.674], [1.009, 2.1, 9.08], [1.653, 12.99, 8.187], [13.056, 1.018, 8.864], [12.303, 1.68, 0.46], [11.861, 3.2, 8.675], [4.106, 6.699, 9.699], [9.658, 11.957, 4.789]], "Sb": [[6.714, 6.055, 13.669], [12.088, 0.001, 2.603], [2.015, 14.011, 4.341], [12.323, 11.176, 0.754], [12.862, 9.357, 11.739], [5.866, 0.913, 11.803], [7.03, 2.753, 3.793], [8.737, 12.179, 12.721], [12.474, 5.032, 13.097], [11.507, 6.708, 9.585], [1.803, 10.5, 7.035], [2.675, 7.922, 13.617], [5.49, 13.064, 0.861], [9.305, 2.387, 8.47], [10.941, 1.093, 12.409], [4.145, 10.884, 3.36], [7.492, 13.274, 9.534], [2.484, 0.612, 11.166], [0.65, 1.648, 0.074]], "Se": [[9.552, 2.739, 3.172], [0.212, 10.849, 10.315], [3.604, 8.345, 2.905], [0.988, 2.778, 2.414], [7.413, 2.922, 12.326], [10.267, 12.895, 1.47], [4.272, 4.982, 4.378], [13.218, 0.589, 11.274], [8.475, 11.061, 10.35], [6.89, 4.978, 6.685], [4.22, 5.688, 13.371], [13.329, 7.076, 7.752], [9.733, 5.973, 7.77], [5.969, 11.824, 12.836], [3.391, 12.746, 9.866], [11.289, 9.263, 9.481], [14.076, 13.104, 1.405], [3.916, 0.819, 13.507], [7.051, 12.566, 7.079], [6.915, 7.496, 1.669], [12.014, 8.144, 0.158], [9.908, 0.057, 9.518], [6.592, 11.107, 2.395], [4.402, 10.368, 6.923], [6.789, 8.414, 8.259], [12.431, 12.556, 6.615], [1.285, 11.523, 4.643], [6.2, 2.925, 1.335], [10.724, 3.579, 11.778], [4.374, 0.438, 3.355], [4.323, 2.142, 10.097], [9.128, 1.264, 6.112], [13.901, 1.677, 5.778], [0.551, 3.845, 12.989], [0.246, 6.314, 1.14], [11.671, 11.64, 12.541], [0.461, 10.004, 13.88], [3.21, 11.86, 1.087]]}}, "run_times": ["melt and quench on a learned NEP in LAMMPS, and an anneal on PET-MAD-S 1.6, 6 runs (100 atoms): 764 to 1,491 s each on 4 vCPUs (AMD EPYC, Intel Xeon).", "r²SCAN+rVV10 relaxation in VASP, 6 runs (100 atoms): 454 to 1,659 s each on 16 vCPUs (AMD EPYC).", "r²SCAN response to a field in VASP, 4 runs (100 atoms): 1,320 to 5,864 s each on 16 vCPUs (AMD EPYC, Intel Xeon).", "r²SCAN+rVV10 force constants in VASP, 3 runs (100 atoms): 571 to 677 s each on 16 vCPUs (AMD EPYC).", "r²SCAN+rVV10 elastic constants in VASP, with no result, 2 runs: 1,078 to 1,294 s each on 16 vCPUs (AMD EPYC).", "HSE06 levels in VASP, 4 runs (100 atoms): 181 to 273 s each on 16 vCPUs (AMD EPYC).", "r²SCAN optical spectrum in VASP, 4 runs (100 atoms): 399 to 510 s each on 16 vCPUs (AMD EPYC, Intel Xeon).", "r²SCAN+rVV10 elastic constants in VASP, 4 runs (100 atoms): 836 to 1,468 s each on 16 vCPUs (AMD EPYC, Intel Xeon)."]}